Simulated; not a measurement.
{"formula": "Al2S3", "space_group": "I4_1/amd", "property": "point defect", "of": {"defect": "Si on Al's site", "site": ["Al", "8c", 0, 0, 0]}, "method": {"name": "r²SCAN supercell at one k-point, searched from several starting structures in PBEsol, corrected for its size, and set against HSE06's band edges", "program": "VASP 6.6.1, with our DFT code for the band edges and the permittivity, and pydefect 0.10.1 for the correction"}, "notes": ["The remaining notes are on the crystal's structure and ground state.", "The gap in r²SCAN is typically 20 to 30% too narrow, by our tests."], "caution": "Some of these results are doubtful; see the notes after them.", "values": {"host_band_gap_eV": 2.59, "stable_charges": [1, 0], "further_charges_may_be_stable": true, "transition_levels": [{"charges": "+1/0", "above_valence_band_eV": null, "below_conduction_band_eV": null}], "formation_energy_with_fermi_level_at_valence_band_top_eV": {"+1": -0.56, "0": null, "-1": 3.98}, "formation_energy_with_fermi_level_in_mid_gap_eV": 0.73, "growth_for_these_energies": {"favours_the_defect": "most", "chemical_potentials_from_elements_at_0_K_eV": {"Si": 0.0, "Al": -1.4}, "in_equilibrium_with": ["elemental Si", "solid SiS₂ from the Materials Project"]}, "unpaired_electrons": {"+1": 0, "0": 1}}, "structure": {"origin_choice": 2, "cell": {"a": 7.049, "c": 29.966}, "sites": [["Al", "8c", 0, 0, 0], ["Al", "8e", 0, 0.25, 0.2047], ["Al", "16h", 0, 0.0204, 0.6683], ["S", "16h", 0, 0.0072, 0.7496], ["S", "16h", 0, 0.013, 0.078], ["S", "16h", 0, 0.0192, 0.4131]], "relaxed_in": "r²SCAN", "starting_structure": "a calculated one from the Materials Project"}, "ground_state": {"method": "r²SCAN", "program": "our DFT code", "energy_above_hull_meV_per_atom": 0, "magnetic_order": "none"}, "notes_on_the_results": {"notes": ["Charges from +1 to −1 were calculated, in a supercell of 80 atoms whose images lie 10.0 Å apart. There, at one mean-value k-point, away from Γ, VASP relaxed 13 defect structures with PBEsol, and then, with r²SCAN, the best at each charge that the defect held. A relaxation stops, often at its first step in the second functional, once it is predicted to gain under 4 meV more in the first or 8 meV in the second, and that gain is counted. One that runs out of steps may have up to 50 meV left. The size correction (after Kumagai and Oba) uses a static permittivity of 10.2 to 10.7 by axis. Of three sites it is on the one that is lowest at a charge of +1, by 0.01 and 0.04 eV in PBEsol. Its other charges were started only there, and on another site its levels may differ.", "Aligned by the mean electrostatic potential, HSE06's valence-band top lies 0.46 eV below r²SCAN's, and its conduction-band bottom 0.05 eV above r²SCAN's, whose gap is 2.07 eV with the supercell's settings. Unless it is said below, a deep level stays put while those edges move, so its depth changes by that edge's shift.", "It isn't known whether the defect can turn negative.", "At a charge of +1, it has 6 S at 2.23 to 2.39 Å, where Al had 6 S at 2.34 to 2.46 Å. At a charge of 0 the defect has the localised electron. 36% of its orbital is on one Si, with 27% in all on two S nearby. The Si's 6 bonds to S, of 2.23 to 2.39 Å, lengthen by between 0.07 and 0.13 Å.", "The following capture's numbers are only for information, and aren't settled, since the energy of one of its two charges isn't. At a charge of 0 the defect can capture a hole from the valence-band top, which frees 1.79 eV. The atoms then move, by 1.4 amu^½ Å in mass-weighted distance, and give 0.48 eV to phonons, so the emission peaks at 1.31 eV. Of that relaxation, 0.13 eV is the correction for the cell's size, mostly for the ions' polarisation beyond it. The motion and its forces are only those within the cell. By the forces that set off that motion, the phonons' mean energy is 42 meV, and so the Huang–Rhys factor is 11. That makes the band 0.34 eV wide at half its height in the cold, and 0.41 eV at 300 K. The two states' parabolas cross 0.90 eV up, which is the classical barrier to capture without light. Any error in HSE06's gap passes into these energies.", "At a charge of 0 the electron is loosely trapped. In our tests such ones came out up to 1.1 eV deeper than in HSE06, so that charge's energy and levels aren't settled.", "These numbers aren't settled, and are only for information. With the Fermi level at the valence-band top, the formation energy came out at 1.24 eV at a charge of 0. A localised carrier's energy is from an orbital of the distorted cell without it, and moves with its band edge from r²SCAN to HSE06. Counted from the valence-band top, the runs put the level (+1/0) at 1.79 eV.", "With the Fermi level less than 0.56 eV above the valence-band top its energy is below zero, so it would form until it had pushed the Fermi level back.", "Only the nearest neighbours are listed, so longer bonds may be left out. HSE06 often makes so wide a gap too narrow, by a few tenths of an eV or, in the widest, by over 2 eV, so levels may lie further from one edge or both than is given, and one just inside the true gap may be missed. The edges' error also passes into the formation energies of charged states, and of those with a shallow or localised carrier."], "on_the_method": {"known_error": "Twenty donors' levels were 0.15 eV from measured ones on average, but the seven deeper than 0.1 eV were 0.4 off and the worst 1.4; formation energies were 0.5 eV off for Schottky and Frenkel pairs, nearly all in halides, and a like calculation of neutral oxygen vacancies was 0.8 eV off."}}, "run_times": {"this_property": ["Our DFT code, r²SCAN single point (40 atoms, 25 k-points): 17 s on 4 vCPUs (AMD EPYC).", "Our DFT code, HSE06 single point with band energies (40 atoms, 25 k-points, bands at 1 k-point): 2.5 min on 32 vCPUs (AMD EPYC).", "Our DFT code, r²SCAN single point with band energies (40 atoms, 25 k-points, bands at 4 k-points): 9 s on 16 vCPUs (AMD EPYC).", "Our DFT code, r²SCAN DFPT Γ-point phonons, permittivity and Born charges with their ground state (40 atoms, 25 k-points, further k-points of its own for the field's response): 2.0 min on 16 vCPUs (AMD EPYC).", "pydefect, finite-size charge corrections, 17 runs: 2 to 6 s each on 4 vCPUs, summing to 48 s.", "Its runs, timed or not, include those on the perfect crystal, and any on an element, but not those behind its hull of competing phases."]}}